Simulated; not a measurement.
{"step": "Al(EtCp)I* → Al(EtCp)* + I*", "abbreviations": {"EtCp": "ethylcyclopentadienyl, C7H9"}, "face": "CoAl(110)", "about": "Part of a network of reactions for the thermal atomic layer deposition of CoAl on itself. The slab was cut from the crystal at rev-vdW-DF2's lattice (a = 2.839 Å), and is 6.2 Å thick, with its lowest 50% of atoms held and Al and Co outermost. It's the face that NiAl and RhAl have lowest in rev-vdW-DF2, and its surface energy is 5% above that of CoAl's own lowest, (210), at the middle of the film's range of chemical potentials. In rev-vdW-DF2's tests of this slab with Cl, CO and an adatom, a finer k-mesh than the energies' moved an energy of adsorption by up to 0.02 eV (0.8%), a wider cell (where the site was the same) by 0.006 eV (0.3%), and more held layers by 0.04 eV (1.9%), where the percentages are of those energies' mean size. The clean slab has no moment in rev-vdW-DF2, but r²SCAN+rVV10 has a magnetic state that is 41 meV an atom lower, which isn't used.", "method": "Plane-wave PAW DFT in our DFT code. rev-vdW-DF2 made the structures and vibrations, from starts that learned potentials proposed, and r²SCAN+rVV10, optB88-vdW and RPBE are single points on those structures. optB88-vdW is close kin to rev-vdW-DF2, so their agreement shows little, and RPBE has no dispersion, so it binds large fragments too weakly. A star marks what is adsorbed. Each fragment is alone in its cell on a clean face, where a film that grows is crowded and rough. Energies are electronic, with no zero-point energy unless they say so. The slab is Al56Co56, with its lowest 56 atoms held, in a cell of 1.60 nm² by 25 Å, with a dipole correction. Its k-mesh is 2×2 shifted for structures and 2×2 shifted for energies, which are extrapolated from a Gaussian smearing of 0.2 eV. Each energy had a search for lower electronic states. rev-vdW-DF2's also tested for a magnet, and the other methods have spin only where it found one. Wavenumbers are with the slab held still, so by the reduced mass the stretch of a bond to one of its atoms is too low, by up to about half where that atom is much the lighter. Reactants and products are each at their lowest found, and apart, from runs that aren't among those timed here. Atoms count as bonded within 1.22 times the sum of their covalent radii plus 0.1 Å, and hollows of different stacking aren't told apart.", "search": "The learned potential PET-MAD began 18 scans and 40 guesses with the bonds half made, and refined the lowest, which it also tried at 24 other places. Another learned potential climbed from 32 copies of the lowest tops. DFT tried 2 of the lowest paths, and a lower one may exist. Moves between sites and conformers are taken to be faster than the step. One calculator jumped between all these structures, which is the likely cause of any warning on its trajectory's energy.", "known_errors": ["Against 15 barriers of small molecules on Ru, Rh, Ir and NiAl, derived from measurements (three are those of functionals that match molecular beams, one of them RPBE), the mean absolute error was 0.41 eV (46% of the mean size) in rev-vdW-DF2, 0.50 (55%) in r²SCAN+rVV10, 0.35 (39%) in optB88-vdW and 0.16 (18%) in RPBE. On average rev-vdW-DF2 put the 7 from the gas 0.56 eV (77%) too low, the 5 splittings on the surface 0.29 eV (31%) too low and the 3 recombinations 0.28 eV (22%) too high. In rev-vdW-DF2, 29 differences between them of over 0.2 eV (0.87 on average) were 58% off, and 86% had the right sign. So rev-vdW-DF2 missed our pass mark (0.2 eV and 25%, with differences under 50% off and 85% right in sign). RPBE met it. Trends between faces are barely tested. No measured case had a halogen, a precursor or a large ligand, or was on Mo or a silicide.", "In all 26 whole reactions that were checked against tabulated enthalpies (of metal halides, carbonyls and RuO₄), all four methods put the way from the gaseous precursor to the film too far uphill, by a mean 1.6 to 1.9 eV a molecule (47% to 57% of the mean size). Their spread doesn't show this error, and how it's shared among the steps is unknown.", "A random 162 steps were searched again on PET-MAD alone, about three times as hard and from another seed. In rev-vdW-DF2 its top was over 0.1 eV lower (about 14% of a typical barrier) in 24, and that much higher in 11. Only 10 of the lower ones were converged saddles that lead to the products, and those were at most 0.5 eV lower.", "As a test of the program alone, VASP made r²SCAN+rVV10 single points on the same structures for 1099 steps of smaller fragments without spin. Its barriers differed from our DFT code's by a mean 0.004 eV (0.6% of their mean size), and by at most 0.03."], "outcome": "The top is a saddle that was converged on DFT's forces, with a negative curvature along its mode. DFT relaxations from its two sides gave the structures before and after it. Those could stop at 0.05 eV/Å, so either may be a shelf and no true minimum.", "top_above_the_reactants_eV": {"rev-vdW-DF2": 0.49, "r²SCAN+rVV10": 0.62, "optB88-vdW": 0.53, "RPBE": 0.8, "range": "0.31 eV, 51% of their mean size (0.13 eV without RPBE)"}, "reaction_energy_eV": {"rev-vdW-DF2": -0.43, "r²SCAN+rVV10": -0.39, "optB88-vdW": -0.53, "RPBE": -0.98, "range": "0.59 eV, 101% of their mean size (0.14 eV without RPBE)", "signs": "agree"}, "rates": {"about": "By transition-state theory, at kT/h over the highest in free energy of the top and the two sides, with no tunnelling, diffusion or count of equivalent paths. Where two fragments meet, a constant is per site, and is to be multiplied by both coverages. The adsorbate's atoms vibrate harmonically on a rigid slab, with imaginary modes and those under 50 cm⁻¹ raised to that, which understates the entropy of what is loosely bound.", "°C": [200, 300, 400], "forward": {"rev-vdW-DF2_zero_point_change_to_the_top_eV": -0.02, "rev-vdW-DF2_prefactor_over_the_top_at_300_°C_per_s": "1.1e+12", "log10_rate_constant_per_s": {"rev-vdW-DF2": [7.0, 7.9, 8.5], "r²SCAN+rVV10": [5.6, 6.7, 7.5], "optB88-vdW": [6.6, 7.5, 8.2], "RPBE": [3.7, 5.2, 6.2], "range": [3.3, 2.7, 2.3], "range_without_RPBE": [1.4, 1.2, 1.0]}}, "backward": {"rev-vdW-DF2_zero_point_change_to_the_top_eV": -0.08, "rev-vdW-DF2_prefactor_over_the_top_at_300_°C_per_s": "4.5e+10", "log10_rate_constant_per_s": {"rev-vdW-DF2": [1.7, 3.2, 4.3], "r²SCAN+rVV10": [0.7, 2.4, 3.6], "optB88-vdW": [0.2, 2.0, 3.3], "RPBE": [-7.4, -4.3, -2.1], "range": [9.1, 7.5, 6.4], "range_without_RPBE": [1.5, 1.2, 1.0]}}}, "in_rev-vdW-DF2": {"apart": {"Al(EtCp)I*": "Al to 2 Al and 2 Co; C to 1 Co (×2); C to 1 Al and 1 Co (×2); C to 1 Al", "Al(EtCp)*": "Al to 2 Al and 2 Co", "I*": "I to 2 Al and 2 Co"}, "along_the_path": {"before": {"eV_against_the_top_on_the_structures_mesh": -0.35, "parting_Al1–I18_Å": 3.16, "bonded": "Al to 2 Al and 2 Co; C to 1 Co (×2); C to 1 Al and 1 Co (×2); I to 2 Al and 2 Co"}, "top": {"eV_against_the_top_on_the_structures_mesh": 0.0, "parting_Al1–I18_Å": 4.21, "bonded": "Al to 2 Al and 2 Co; C to 1 Co (×2); C to 1 Al and 1 Co (×2); I to 1 Al and 1 Co"}, "after": {"eV_against_the_top_on_the_structures_mesh": -0.47, "parting_Al1–I18_Å": 5.75, "bonded": "Al to 2 Al and 2 Co; C to 1 Co (×2); C to 1 Al and 1 Co (×2); I to 2 Al and 2 Co"}}, "at_the_top": {"bonds_to_the_slab_Å": {"Al1–Co(s)": [2.32, 2.4], "Al1–Al(s)": [2.51, 2.99], "C9–Co(s)": [2.16], "C12–Co(s)": [2.12], "C14–Co(s)": [2.06], "C14–Al(s)": [2.53], "C16–Co(s)": [2.08], "C16–Al(s)": [2.46], "I18–Co(s)": [2.57], "I18–Al(s)": [3.14]}, "own_bonds_Å": {"C2–C6": 1.53, "C6–C9": 1.53, "Al1–C10": 2.11, "C9–C10": 1.53, "C10–C12": 1.53, "C12–C14": 1.44, "C9–C16": 1.45, "C14–C16": 1.5}, "bader_charge_e": "not given, as its basins were doubtful", "work_function_eV": {"clean": 5.01, "with_it": 4.38}, "d_band_centre_of_the_bonded_atoms_when_clean_eV": -0.72, "largest_move_of_a_slab_atom_Å": 0.25, "wavenumbers_cm-1": "25i 28 82 100 109 122 148 160 167 210 255 269 310 315 330 393 433 541 566 614 719 750 796 841 856 901 929 944 954 970 1029 1033 1047 1090 1148 1157 1244 1257 1270 1313 1321 1367 1410 1427 1440 2831 2870 2913 2932 2968 3000 3002 3027 3047", "structure_Å": "Al1 0.00 0.00 1.67; C2 -3.14 -0.46 3.35; H3 -3.15 -1.14 2.48; H4 -3.85 -0.87 4.09; H5 -2.13 -0.52 3.80; C6 -3.52 0.97 3.00; H7 -4.54 1.00 2.59; H8 -3.55 1.55 3.94; C9 -2.58 1.75 2.07; C10 -1.08 1.68 2.36; H11 -0.95 1.61 3.47; C12 -0.56 3.06 1.94; H13 0.37 3.40 2.40; C14 -1.68 3.97 1.83; H15 -1.67 4.95 2.31; C16 -2.93 3.14 1.84; H17 -3.83 3.55 2.31; I18 3.38 2.41 2.40; Al(s) 1.50 -1.97 0.00; Al(s) -0.85 1.37 -0.24; Co(s) -0.83 -1.13 -0.18; Co(s) 1.45 0.49 -0.18; Co(s) -3.13 2.17 0.02; Co(s) -0.84 3.77 -0.03; Al(s) -3.19 4.66 -0.08; Al(s) 1.47 2.98 -0.04; Co(s) 3.80 2.11 -0.13"}}, "notes": ["Whatever has over nine atoms other than H, or touched its own image, is in a wider cell than the rest. Each energy is taken against its own cell's clean slab."], "doubts": ["Some of these results are doubtful; see the notes after them."], "notes_on_the_results": {"doubts": ["Al(EtCp)I* has a ring that lies on the slab, and holds its Al by only one carbon, so it's well on the way to splitting."]}, "run_times": ["a search for a fragment's poses with the learned potential PET-MAD (130 atoms): 1,032 s on 16 vCPUs (AMD EPYC).", "a search for a step's saddles with the learned potential PET-MAD (130 atoms): 3,506 s on 16 vCPUs (Intel Xeon).", "rev-vdW-DF2 search for a saddle and its ends in our DFT code, with the learned potential PET-MAD choosing the steps (130 atoms): 997 s on 16 vCPUs (Intel Xeon).", "rev-vdW-DF2 relaxation of a slab in our DFT code (112 atoms): 90 s on 16 vCPUs (AMD EPYC).", "rev-vdW-DF2 single point on a slab in our DFT code, with a search for lower electronic states, 3 runs (112 to 130 atoms): 39 to 1,144 s each on 16 vCPUs (AMD EPYC, Intel Xeon).", "r²SCAN+rVV10 single point on a slab in our DFT code, with a search for lower electronic states, 2 runs (112 to 130 atoms): 229 to 575 s each on 16 vCPUs (AMD EPYC, Intel Xeon).", "optB88-vdW single point on a slab in our DFT code, with a search for lower electronic states, 2 runs (112 to 130 atoms): 59 to 70 s each on 16 vCPUs (AMD EPYC, Intel Xeon).", "RPBE single point on a slab in our DFT code, with a search for lower electronic states, 2 runs (112 to 130 atoms): 37 to 106 s each on 16 vCPUs (AMD EPYC, Intel Xeon).", "searches for saddles and their ends with a learned potential, and not DFT (130 atoms): 48 s on one shared H100.", "rev-vdW-DF2 force constants of an adsorbate by finite differences in our DFT code, 3 runs (130 atoms): 786 to 843 s each on 16 vCPUs (AMD EPYC)."]}